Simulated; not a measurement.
{"material": "amorphous Al₃₉Si₃₅Ba₂₆ oxide", "nominal_atomic_percent": {"Al": 15.32, "Ba": 10.22, "O": 60.71, "Si": 13.75}, "how_its_cells_were_made": "The learned potential PET-MAD-S 1.6 cooled 6 melts of about 102 atoms (starting temperature 3900 to 4500 K) at 85 to 98 K/ps, with its pressure corrected to DFT's, to 45% of their starting temperature, and then to 300 K in a few ps. VASP, in r²SCAN+rVV10 without spin, then relaxed each glass's atoms and volume at 0 K. Springs kept the hot anions from pairing. So fast a quench leaves more disorder than a real glass has, and the composition may really crystallise or unmix.", "cell": "Number 6 of 6. One cell's values scatter about the glass's.", "atoms_in_the_cell": {"Al": 16, "Ba": 10, "O": 62, "Si": 14}, "structure": {"method": "A learned potential's quench, last relaxed in r²SCAN+rVV10 by our DFT code.", "cubic_cell_side_angstrom": 11.388, "positions_angstrom": {"Al": [[4.07, 0.58, 10.25], [7.89, 5.07, 7.64], [0.25, 8.01, 10.36], [4.1, 10.39, 6.9], [11.38, 8.34, 1.44], [8.6, 2.63, 1.77], [7.0, 2.32, 7.13], [1.44, 5.58, 1.2], [9.03, 2.36, 9.28], [6.53, 7.38, 2.34], [9.03, 8.95, 2.84], [4.18, 6.72, 0.36], [5.81, 8.38, 6.73], [6.48, 10.94, 9.01], [3.88, 4.27, 6.12], [4.39, 8.16, 4.2]], "Ba": [[10.0, 5.9, 4.71], [8.1, 7.57, 10.63], [11.15, 0.14, 11.3], [0.69, 9.52, 4.71], [3.09, 3.8, 10.02], [2.1, 7.18, 7.57], [5.76, 11.25, 3.63], [1.06, 2.71, 3.44], [5.31, 4.01, 2.18], [0.37, 2.34, 7.33]], "O": [[2.48, 10.0, 7.43], [11.14, 7.21, 8.92], [5.47, 10.07, 7.94], [3.79, 1.8, 2.74], [3.12, 5.34, 0.83], [0.69, 4.81, 8.44], [2.47, 4.73, 5.13], [0.78, 7.04, 0.43], [4.62, 9.29, 5.66], [5.86, 0.4, 10.48], [6.84, 6.02, 3.48], [3.62, 10.83, 1.52], [9.57, 5.52, 7.69], [10.09, 3.01, 5.22], [9.15, 3.92, 0.73], [5.37, 2.85, 7.19], [7.53, 8.46, 6.8], [3.46, 1.6, 0.09], [3.37, 10.47, 9.9], [8.07, 3.33, 8.14], [7.99, 8.13, 1.72], [9.72, 0.99, 8.38], [7.02, 1.81, 1.38], [4.29, 0.59, 6.22], [1.32, 7.05, 5.13], [3.09, 9.24, 3.49], [10.51, 7.95, 2.88], [4.31, 6.21, 10.03], [10.1, 8.13, 5.92], [1.15, 0.35, 9.01], [3.48, 8.22, 0.92], [3.57, 6.65, 3.68], [10.06, 1.63, 1.93], [4.87, 7.62, 7.99], [4.09, 5.19, 7.66], [8.69, 0.93, 3.96], [8.12, 10.25, 9.16], [6.65, 5.78, 8.67], [7.24, 0.69, 7.8], [1.27, 9.5, 1.69], [2.93, 2.81, 6.69], [8.31, 9.29, 4.39], [5.19, 4.5, 4.96], [5.66, 8.66, 3.11], [10.06, 5.41, 10.26], [11.29, 0.47, 4.06], [1.46, 1.08, 1.61], [9.19, 10.49, 6.63], [1.22, 5.51, 2.95], [7.51, 5.33, 5.96], [10.45, 8.81, 11.37], [7.42, 2.34, 5.51], [5.81, 6.58, 0.96], [0.48, 4.25, 0.52], [1.29, 9.11, 9.57], [3.89, 1.45, 8.75], [9.72, 10.48, 2.3], [5.68, 3.08, 10.87], [8.05, 1.66, 10.48], [10.5, 2.89, 10.05], [8.3, 3.42, 3.3], [5.52, 7.08, 5.46]], "Si": [[10.01, 0.46, 3.11], [2.18, 6.04, 4.21], [2.04, 10.41, 8.99], [10.75, 5.65, 8.77], [6.61, 1.84, 11.16], [10.43, 4.09, 11.18], [8.7, 11.21, 7.96], [4.11, 1.84, 7.22], [2.9, 9.38, 1.87], [6.27, 5.72, 4.97], [3.04, 1.0, 1.55], [5.06, 6.16, 8.59], [8.7, 2.49, 4.58], [8.78, 9.01, 5.93]]}}, "density": {"method": "The volume that VASP's r²SCAN+rVV10 gave after the learned potential's quench.", "known_error": "It was 4% from the measured density (root mean square) in 45 oxide glasses and dense films.", "g_per_cm3": 3.59}, "thermal_conductivity": {"method": "Calculated by the harmonic theory of Allen and Feldman, in r²SCAN+rVV10 without spin, by our plane-wave PAW DFT code. That relaxed the cell's atoms again at its volume, to 0.003 eV/Å, and found its force constants by perturbation theory, at 500 eV and Γ. They were interpolated to 4×4×4 wavevectors, with the long-ranged forces of the Born charges. A mode's diffusivity sums its couplings to the others by the heat flux, and we gave that sum's delta function a Gaussian's standard deviation of 1.3 meV, which is four spacings of the lower half of the modes. The modes have Bose–Einstein statistics, and the structure is frozen at every temperature. Anharmonicity, the long free paths of sound waves, any electrons' heat and a film's interfaces are left out.", "known_error": "It usually reads low, and it failed its check on films. For about 55 bulk oxide glasses at room temperature, it gave a median 0.8 of the measured value, and 0.65 to 1.1 for eight in ten. About a quarter of those were measured as diffusivities, which we multiplied by our own heat capacities. For 19 oxide and nitride films the median was 0.8 too, but that range was 0.5 to 1.6, and it predicted the changes between one laboratory's films no better than assuming none. In–Zn and In–Ga–Zn oxides read 0.45 to 0.75, and no oxide of Hf or Zr could be checked. Other temperatures are nearly unchecked, and the cold values can be much lower still, as Si₃N₄'s was at 100 K.", "cautions": ["Some of these results are doubtful; see the notes after them."], "at_300_k_w_per_m_k": 0.707, "along_x_y_and_z_at_300_k_w_per_m_k": [0.646, 0.712, 0.763], "by_temperature_w_per_m_k": {"100 K": 0.376, "150 K": 0.506, "200 K": 0.596, "250 K": 0.66, "300 K": 0.707, "400 K": 0.769, "500 K": 0.807, "600 K": 0.83}, "notes_on_the_results": {"cautions": ["In this cell, some interpolated modes away from Γ are imaginary, and are left out."]}}, "dielectric_response": {"method": "Perturbation theory in r²SCAN+rVV10 by our DFT code, on a shifted 2×2×2 mesh, with the ions' part from the harmonic modes at Γ. One soft mode can dominate that part in a cell.", "known_error": "These weren't themselves checked against measurements. In 356 oxide cells both constants were a median 2% above those of a method in VASP, whose static constant erred by about 25% against measured oxides. That one was 1.6 to 1.8 times too high for five of nine films with much La or Zr, and only 0.4 to 0.6 of the four highest measured constants, those of Nb₂O₅, SrTa₂O₆, LaLuO₃ and a bismuth borate.", "electronic_dielectric_constant": 2.67, "static_dielectric_constant": 11.5, "mean_born_charges_e": {"Al": 2.64, "Ba": 2.63, "O": -1.78, "Si": 2.99}}, "run_times": ["r²SCAN+rVV10 relaxation, perturbation theory with a field and Allen–Feldman sums in our DFT code (102 atoms): 681 s on 16 vCPUs (AMD EPYC)."]}